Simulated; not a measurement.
{"formula": "Ni(PF6)2", "space_group": "P-1", "property": "electric field gradients and quadrupole couplings", "method": {"name": "r²SCAN+U+rVV10 (U = 2.4 eV on Ni)", "program": "our DFT code", "known_error": "In our tests on 74 crystals, none a known magnet or with a U, 83 quadrupole couplings lay typically 10% from the measured ones, but small ones can be far off, and in four salts with nearly degenerate d orbitals Fe's Mössbauer splittings were mostly 1.6 to 3 times too large."}, "notes": ["The gradients are for atoms at rest. Vzz is the tensor's principal value of largest size. A coupling is the size of eQVzz/h, for the isotope's tabulated quadrupole moment Q (Stone, IAEA, INDC(NDS)-0833, 2021). A site's number counts its element's sites in the structure's order.", "The gradient at Ni is less sure than the known error says. In our repeats of gradients over 0.3 × 10²¹ V/m² that passed our other checks, our DFT code's and VASP's sizes differed by over a quarter at 17 of 48 sites of Ni and 12 of 44 of Ir, against 4% of all others.", "The gradients are those of the magnetic state, whose order, uneven filling of the orbitals or slight distortion can give a site a gradient or an asymmetry that the structure's symmetry forbids. Where it makes a site's atoms differ, the largest is given. An NQR line leaves out the hyperfine field of that order, which would split it.", "The remaining notes are on the crystal's structure and ground state.", "In our tests on five chlorides and bromides, the gap in r²SCAN with a U was up to 1.5 eV too narrow. We have tested no fluoride, whose gap may be several eV too narrow.", "r²SCAN+U+rVV10 can choose the wrong magnetic order, or give one to a crystal that really has none."], "caution": "Some of these results are doubtful; see the notes after them.", "structure": {"cell": {"a": 4.675, "b": 5.018, "c": 8.135, "alpha": 74.59, "beta": 89.91, "gamma": 62.23}, "sites": [["Ni", "1a", 0, 0, 0], ["P", "2i", 0.2583, 0.5056, 0.7413], ["F", "2i", 0.0077, 0.2834, 0.4186], ["F", "2i", 0.0104, 0.7149, 0.8636], ["F", "2i", 0.0817, 0.2761, 0.7972], ["F", "2i", 0.4258, 0.7177, 0.7156], ["F", "2i", 0.4863, 0.7272, 0.0691], ["F", "2i", 0.4998, 0.7264, 0.3511]], "relaxed_in": "r²SCAN+U+rVV10 (U = 2.4 eV on Ni)", "starting_structure": "a guess, made by putting other elements into a known structure and scaling its cell"}, "values": {"sites": {"Ni": {"Vzz_1e21_V_per_m2": -0.47, "asymmetry": 0.96, "Vzz_axis": "at 31° to its shortest bond (to F)", "isotope": "61Ni", "quadrupole_coupling_size_MHz": 1.82, "highest_NQR_line_MHz": 1.04}, "P": {"Vzz_1e21_V_per_m2": 1.39, "asymmetry": 0.16}, "F1": {"Vzz_1e21_V_per_m2": 20.0, "asymmetry": 0.01}, "F2": {"Vzz_1e21_V_per_m2": 20.2, "asymmetry": 0.21}, "F3": {"Vzz_1e21_V_per_m2": 20.9, "asymmetry": 0.18}, "F4": {"Vzz_1e21_V_per_m2": 19.6, "asymmetry": 0.01}, "F5": {"Vzz_1e21_V_per_m2": 19.4, "asymmetry": 0.25}, "F6": {"Vzz_1e21_V_per_m2": 19.7, "asymmetry": 0.02}}}, "ground_state": {"method": "r²SCAN+U+rVV10", "program": "our DFT code", "energy_above_hull_meV_per_atom": 21, "magnetic_order": "ferromagnetic", "kind_of_order_is_decided_in_this_method": false}, "notes_on_the_results": {"notes": ["By Löwdin's projections, Ni's d orbitals hold 8.16 electrons, and dxy + dx²−y² − (dxz + dyz)/2 − dz² is +0.01, with z along the axis of Vzz. These counts move charge from anions to cations, so they compare only between sites with like neighbours, and to about 0.03 electron. A positive imbalance makes Vzz more positive, but uneven p orbitals, which aren't counted, often outweigh it.", "Where the asymmetry is near 1, Vzz's sign and axis say little.", "The remaining notes are on the crystal's structure and ground state.", "The magnetic order is undecided, since the lowest states are too close to rank with confidence.", "The gap depends on the order: in r²SCAN+U+rVV10 and on the same k-points, another state, with opposed spins and no net moment, has a gap that is 0.08 eV wider."]}, "run_times": {"this_property": ["Our DFT code, r²SCAN+U+rVV10 single point with electric field gradients (15 atoms, 256 k-points, spin-polarised): 42 s on 16 vCPUs (AMD EPYC).", "Our DFT code, r²SCAN+U+rVV10 single point (15 atoms, 256 k-points, spin-polarised): 47 s on 16 vCPUs (AMD EPYC).", "Together these used 24 vCPU-minutes."]}}